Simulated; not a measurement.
{"material": "amorphous Ti₉₂Hf₈ oxide", "family": "optical oxide films and glasses", "design": {"base": "Ti", "second": "Hf", "second_percent": 8, "third": null, "third_percent": 0, "fourth": null, "fourth_percent": 0}, "nominal_atomic_percent": {"Hf": 2.67, "O": 66.67, "Ti": 30.67}, "method": "The learned potential PET-MAD-S 1.6 cooled 6 melts of about 100 atoms (starting temperature 2800 to 3200 K) at 61 to 71 K/ps, with its pressure corrected to DFT's, to 45% of their starting temperature, and then to 300 K in a few ps. r²SCAN+rVV10 then relaxed each glass's atoms and volume at 0 K. Springs kept the hot anions from pairing. So fast a quench leaves more disorder than a real glass has, and the composition may really crystallise or unmix. VASP then calculated the cells in r²SCAN+rVV10 at one k-point, without spin. A learned potential proposes how the ions follow a strain or a field, and directions in which it slides are pinned. That can leave one cell's modulus a fifth too high. The moduli are Voigt's averages, an upper bound. Neighbours are counted within 1.32 times the cation's usual distance to its three nearest anions, and their means are over the cations. The mean bond length averages each kind of bond's median. The formation energy is from the elements' crystals and molecules, with no correction. The electrons' responses are plain r²SCAN's. The spectrum is of independent electrons on a finer mesh, with the empty bands raised by HSE06's shift. Tauc's line is fitted where α is 30,000 to 200,000 per cm, and no gap is given where it ends well below the cells' lowest transitions. The index is at 633 nm, from ε∞ in a finite field, with that spectrum's dispersion.", "check_against_measurements": {"summary": "Against measurements on dense films and bulk glasses of oxides and oxynitrides, this method's mean error, and its root-mean-square error in a change, were: density 1% low and 5% (45 cases); Young's modulus 18% low and 21% (29 cases); index 1% high and 3% (34 cases); dielectric constant κ 3% low and 37% (76 cases); Tauc gap 13% low and 23% (31 cases, and 1 with no value). Over amorphous materials of all sorts, they were 1% high and 2% for 50 bond lengths, and 1% high and 13% for 53 coordination numbers. No formation energy or thermal conductivity was compared.", "properties": {"density": {"bar": "met", "least_change_taken_as_resolved": "12%"}, "Young's modulus": {"bar": "missed, with an error in a change of 21% (23% among films), against a bar of 11% and 64% for predicting no change", "least_change_taken_as_resolved": "26%"}, "refractive index": {"bar": "missed, with an error in a change of 4.1% among films, against a bar of 3.5% and 19% for predicting no change", "least_change_taken_as_resolved": "7%"}, "dielectric constant κ": {"bar": "missed, with an error in a change of 37% (45% among films), against a bar of 15% and 90% for predicting no change", "least_change_taken_as_resolved": "57%"}, "Tauc gap": {"bar": "missed, with an error in a change of 23%, against a bar of 9% and 39% for predicting no change", "least_change_taken_as_resolved": "26%"}, "mean bond length": {"bar": "missed, with an error in a change of 2.7% among films, against a bar of 2% and 22% for predicting no change", "least_change_taken_as_resolved": "4%"}, "mean coordination number": {"bar": "missed, with an error in a change of 13% (15% among films), against a bar of 10% and 69% for predicting no change", "least_change_taken_as_resolved": "17%"}}}, "density_g_per_cm3": {"mean": 4.391, "standard_error": 0.056, "cells": 6}, "youngs_modulus_gpa": {"mean": 118.553, "standard_error": 2.859, "cells": 6}, "refractive_index": {"mean": 2.399, "standard_error": 0.011, "cells": 4}, "static_dielectric_constant": {"mean": 30.239, "standard_error": 1.351, "cells": 4}, "tauc_gap_ev": {"mean": 3.977, "standard_error": 0.058, "cells": 4}, "mean_coordination": {"mean": 5.76, "standard_error": 0.024, "cells": 6}, "mean_bond_length_angstrom": {"mean": 1.958, "standard_error": 0.003, "cells": 6}, "formation_energy_ev_per_atom": {"mean": -3.317, "standard_error": 0.004, "cells": 6}, "neighbours": {"Hf": {"O": {"number": 6.688, "median_distance_angstrom": 2.121}}, "O": {"Hf": {"number": 0.268, "median_distance_angstrom": 2.121}, "Ti": {"number": 2.612, "median_distance_angstrom": 1.941}}, "Ti": {"O": {"number": 5.679, "median_distance_angstrom": 1.941}}}, "spectrum": {"note": "Near and below the gap it includes the defect states that so fast a quench leaves.", "photon_energy_ev": [3.0, 3.5, 4.0, 4.5, 5.0, 5.5, 6.0, 6.5, 7.0], "epsilon_2": [0.0, 0.0, 0.063, 1.34, 4.547, 6.821, 7.111, 6.766, 6.186]}, "notes_on_the_results": {"remarks": ["HSE06's highest filled and lowest empty levels at Γ, which may be a defect's, lie 3.90, 4.20, 3.87, 4.08 eV apart in the cells. It puts the six levels on each side of the gap 1.18 eV further apart, on average, than r²SCAN does.", "Tauc's line is fitted to the cells' mean r²SCAN spectrum of independent electrons, raised by that much, where α is 30,000 to 200,000 cm⁻¹. α first reaches 10,000 cm⁻¹ at 4.15 eV and 100,000 cm⁻¹ at 4.55 eV.", "The cells' own indices are 2.381, 2.382, 2.404, 2.429, and those cells' mean density is 4.392 g/cm³."]}, "run_times": ["melt and quench on the learned potential PET-MAD-S 1.6 (with VASP's single points, to correct its pressure), 6 runs (99 to 102 atoms): 7,616 to 8,201 s each on 4 vCPUs (AMD EPYC).", "r²SCAN+rVV10 relaxation in VASP, 6 runs (99 to 102 atoms): 406 to 2,231 s each on 16 vCPUs (AMD EPYC).", "r²SCAN response to a field in VASP, 4 runs (99 to 102 atoms): 1,002 to 2,560 s each on 16 vCPUs (AMD EPYC, Intel Xeon).", "r²SCAN+rVV10 force constants in VASP, 4 runs (99 to 102 atoms): 682 to 906 s each on 16 vCPUs (AMD EPYC, Intel Xeon).", "r²SCAN+rVV10 elastic constants in VASP, 6 runs (99 to 102 atoms): 936 to 3,111 s each on 16 vCPUs (AMD EPYC, Intel Xeon).", "HSE06 levels in VASP, 4 runs (99 to 102 atoms): 179 to 318 s each on 16 vCPUs (AMD EPYC, Intel Xeon).", "r²SCAN optical spectrum in VASP, 4 runs (99 to 102 atoms): 873 to 1,108 s each on 16 vCPUs (AMD EPYC)."]}